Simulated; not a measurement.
{"formula": "MgGaIO6", "space_group": "P-31c", "property": "relaxed structure and formation energy", "method": {"name": "r²SCAN", "program": "our DFT code", "known_error": "On oxides and halides in our tests, it missed measured formation enthalpies by 0.07 eV per atom and volumes by 1% on average. Its competing phases and elements may have used any of our builds. Put on one zero, their energies agreed within 0.13 meV per atom in nine of ten, but about one magnetic run in fifty ended in another state."}, "notes": ["A learned potential took the relaxation's first steps, and DFT finished it. No distortion of lower symmetry was looked for, except any that an order of spins or orbitals brings, so the crystal may be unstable against one.", "The values with spin–orbit coupling rest on a further run, with no atom moved. All the others leave it out. In our tests on six compounds, our DFT code and VASP differed by 0.01 eV per atom on average in the coupling's effect on the formation energy.", "The hull is built from a list of measured and predicted phases of these elements, in the same method. Most of those were relaxed by a learned potential and then loosely by DFT, which in a few left the potential's cell as it was.", "Our list of phases has no other structure of this formula, so none was compared.", "The gap in r²SCAN is typically 20 to 30% too narrow, by our tests."], "values": {"formation_energy_eV_per_atom": -1.428, "energy_above_hull_meV_per_atom": 0, "cohesive_energy_eV_per_atom": 3.97, "band_gap_eV": 3.12, "gap_is_direct": false, "least_direct_gap_eV": 3.2, "density_g_per_cm3": 5.35, "volume_Å3_per_atom": 10.93, "magnetic_order": "none", "formation_energy_with_spin_orbit_eV_per_atom": -1.417, "band_gap_with_spin_orbit_eV": 3.13, "least_direct_gap_with_spin_orbit_eV": 3.21, "dimensions_of_bonding": 3, "is_polar": false, "nearest_neighbours_Å": {"I–O": 1.88, "Ga–O": 1.97, "Mg–O": 2.16}, "neighbours": {"Mg": "6 O at 2.16 Å [MgO₆ octahedron]", "Ga": "6 O at 1.97 Å [GaO₆ octahedron, angles 80 to 95°]", "I": "6 O at 1.88 Å [IO₆ octahedron, angles 85 to 92°]", "O": "1 I at 1.88 Å, 1 Ga at 1.97 Å and 1 Mg at 2.16 Å"}, "shortest_distances_of_other_pairs_Å": {"Mg–Ga": 3.67}, "lowest_mixture_of_other_formulas": [{"formula": "Mg(IO3)2", "space_group": "P2_1", "share_of_atoms": 0.5, "formation_energy_eV_per_atom": -0.979, "structure_is_from": "the Materials Project"}, {"formula": "MgGa2O4", "space_group": "P4_122", "share_of_atoms": 0.389, "formation_energy_eV_per_atom": -2.393, "structure_is_from": "OQMD"}, {"formula": "O2", "space_group": "C2/m", "share_of_atoms": 0.111, "formation_energy_eV_per_atom": -0.028, "structure_is_from": "the Materials Project"}], "energy_above_that_mixture_meV_per_atom": -5}, "structure": {"cell": {"a": 5.01, "c": 9.053}, "sites": [["Mg", "2b", 0, 0, 0], ["Ga", "2c", "1/3", "2/3", 0.25], ["I", "2d", "2/3", "1/3", 0.25], ["O", "12i", 0.0144, 0.362, 0.6344]], "relaxed_in": "r²SCAN", "before_relaxation": {"source": "a calculated one from the Alexandria database", "space_group": "P-31c", "cell": {"a": 5.075, "c": 9.197}, "sites": [["Mg", "2b", 0, 0, 0], ["Ga", "2c", "1/3", "2/3", 0.25], ["I", "2d", "2/3", "1/3", 0.25], ["O", "12i", 0.0144, 0.3625, 0.6344]]}}, "notes_on_the_results": {"notes": ["Through its 6 O, Mg shares corners with 6 Ga and 6 I. Through its 6 O, Ga shares edges with 3 I, and corners with 6 Mg. Through its 6 O, I shares edges with 3 Ga, and corners with 6 Mg.", "The formation energy is relative to hcp Mg, α-Ga, solid I₂ and O₂ molecules.", "The relaxed crystal is itself among the listed phases, one from Alexandria.", "No moments survive from a start with parallel spins.", "The band gap is indirect, from a point near k = (0.65, −0.31, 0.41) to Γ. The least direct gap lies at Γ. Here k is in the reciprocal axes of the conventional cell."]}, "run_times": {"relaxation_and_ground_state": ["The learned potential PET-MAD, first guess at the structure, which DFT may not use (18 atoms): 9 s on 4 vCPUs (AMD EPYC).", "Our DFT code, r²SCAN single point, 3 runs (18 atoms): from 6 s (48 k-points) to 21 s (256 k-points) on 4 vCPUs (Intel Xeon), summing to 35 s.", "Our DFT code, r²SCAN relaxation (18 atoms, 48 k-points, 6 steps): 14 s on 4 vCPUs (Intel Xeon).", "Our DFT code, r²SCAN single point with band energies, 2 runs (18 atoms, 75 k-points): 9 s (bands at 15 k-points) and 17 s (bands at 52 k-points) on 4 vCPUs (Intel Xeon).", "Our DFT code, r²SCAN+SOC single point with band energies (18 atoms, 48 k-points, bands at 10 k-points): 6 s on 16 vCPUs (AMD EPYC).", "Together these used 7.2 vCPU-minutes."]}}